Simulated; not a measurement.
{"material": "amorphous Ti₀.₇Sc₀.₃O₁.₈₅ on In₂AsP", "family": "amorphous insulators on silicon, germanium and other cubic channels", "design": {"channel": "In2AsP", "host": "Ti", "guest": "Sc", "share": 0.3, "nitrogen": 0}, "what": "one periodic stack of amorphous Ti₀.₇Sc₀.₃O₁.₈₅ and In₂AsP(001), with two interfaces", "formula": "In48Sc16Ti37As20O110P20", "method": "A stack is periodic, with two abrupt interfaces on In₂AsP(001), and has no native oxide, interlayer, hydrogen or fixed charge. Both of the channel's faces end in In. The insulator has just enough extra anions to take the electrons of the faces' cut bonds. The channel is an unstrained, ordered cell of eight atoms, and not a random alloy. The insulator was melted and quenched between the faces by the learned potential PET-MAD, with every mass set to 25 u, under restraints that keep the channel whole, its back bonds free of anions, the anions apart and the film unpolarised. Then r²SCAN relaxed it for up to about eight steps at one k-point, with the channel's inner planes held, and lined up the two sides by the potentials at their atoms. The insulator's edges are medians over 6 cells of the glass alone, which PET-MAD quenched and r²SCAN relaxed. They are from PBE0 with 1/ε∞ of exact exchange, in one snapshot of PET-MAD's zero-point and 300 K vibrations. The channel's edges are HSE06's at r²SCAN's lattice, with the valence edge raised as spin–orbit coupling raises r²SCAN's. The code is our DFT code, but for the channel's lattice and spin–orbit shift and the glass's ε∞, which are VASP's.", "check_against_measurements": {"summary": "This method failed its check, against internal photoemission from one group on 12 channels and photoemission from seven groups on silicon. Between channels, a change in the insulator's conduction edge over the channel's valence edge was 0.68 eV off (root mean square), where 0.5 was allowed and predicting no change gives 0.70. A change of insulator was 0.69 eV off for electrons, against 0.64, and 0.87 for holes, against 0.92. Without silica, both were about twice as far off as predicting no change. Against internal photoemission, the conduction edges of insulators other than silica lay 0.5 eV too low on silicon, on average, and 0.5 eV too high on germanium. Barriers for holes were 0.7 eV too high on average, and Al₂O₃'s and HfO₂'s on silicon 0.9 to 2.3 eV too high. Nine of the alloy channels weren't compared, SiGe among them. The channel's gap, which the barrier for electrons subtracts, is unchecked, as are the density, the permittivity and the bonds.", "properties": {}}, "caveats": ["The potential feels no long-range field, and it sets where the ions near the interface end up, and so the interface's dipole. Melting eight pairs again in r²SCAN moved their mean barriers by up to 0.7 eV, and the standard errors leave that out.", "A stack has a gap if r²SCAN gives it over 0.3 eV at its one k-point. The others are averaged in, and the mean is unsound if they are the majority.", "By our own rule, a cell is partly crystallised if its cations' strongest Bragg peak is over half a perfect crystal's. Glassy ones have 0.15 to 0.4 of it, and some lie between.", "The hybrid's gaps of these glasses can miss those of real films by about 2 eV either way. Silica's is 9.9 eV against a measured 8.9 (Afanas'ev and Stesmans, 2000)."], "this_stack": {"electron_barrier_ev": 1.743, "hole_barrier_ev": 2.393, "r2scan_gap_at_one_k_point_ev": 1.496}, "mean_of_all_stacks": {"electron_barrier_ev": 1.786, "hole_barrier_ev": 2.351, "percent_with_a_gap": 100.0}, "partly_crystallised": false, "strongest_bragg_peak_of_the_cations": 0.192, "mean_atom_of_the_channel_faces": {"bonds_to_insulator_anions": 2.562, "bonds_to_insulator_cations": 0.312, "bonds_along_the_face": 0.0, "share_with_under_four_bonds": 0.0}, "largest_force_left_ev_angstrom": 0.075, "quench_ps": 13.8, "structure_from_learned_potential": {"lattice_angstrom": [[12.012, 0.0, 0.0], [0.0, 12.012, 0.0], [0.0, 0.0, 32.763]], "sites_fractional": [["In", 0.9728, 0.0049, 0.4697], ["In", 0.2341, 0.2523, 0.4519], ["In", 0.9642, 0.4894, 0.4478], ["In", 0.1808, 0.7191, 0.4518], ["In", 0.5128, 0.0077, 0.4548], ["In", 0.75, 0.2664, 0.4572], ["In", 0.4579, 0.4806, 0.4629], ["In", 0.7654, 0.7622, 0.4627], ["P", 0.1106, 0.376, 0.409], ["As", 0.3667, 0.1188, 0.4121], ["P", 0.1004, 0.8845, 0.4155], ["As", 0.3591, 0.6274, 0.415], ["P", 0.6064, 0.3795, 0.4143], ["As", 0.872, 0.1285, 0.4143], ["P", 0.6241, 0.8652, 0.4158], ["As", 0.8548, 0.6334, 0.4062], ["In", 0.9993, 0.243, 0.3651], ["In", 0.2364, 0.9914, 0.3679], ["In", 0.9998, 0.7503, 0.3655], ["In", 0.2422, 0.498, 0.3658], ["In", 0.5018, 0.2464, 0.3674], ["In", 0.7435, 0.9983, 0.3686], ["In", 0.4999, 0.7454, 0.368], ["In", 0.7317, 0.4929, 0.3662], ["P", 0.125, 0.125, 0.3208], ["As", 0.375, 0.375, 0.3208], ["P", 0.125, 0.625, 0.3208], ["As", 0.375, 0.875, 0.3208], ["P", 0.625, 0.125, 0.3208], ["As", 0.875, 0.375, 0.3208], ["P", 0.625, 0.625, 0.3208], ["As", 0.875, 0.875, 0.3208], ["In", 0.004, 0.0, 0.275], ["In", 0.246, 0.25, 0.275], ["In", 0.004, 0.5, 0.275], ["In", 0.246, 0.75, 0.275], ["In", 0.504, 0.0, 0.275], ["In", 0.746, 0.25, 0.275], ["In", 0.504, 0.5, 0.275], ["In", 0.746, 0.75, 0.275], ["P", 0.125, 0.375, 0.2291], ["As", 0.375, 0.125, 0.2291], ["P", 0.125, 0.875, 0.2291], ["As", 0.375, 0.625, 0.2291], ["P", 0.625, 0.375, 0.2291], ["As", 0.875, 0.125, 0.2291], ["P", 0.625, 0.875, 0.2291], ["As", 0.875, 0.625, 0.2291], ["In", 0.004, 0.25, 0.1833], ["In", 0.246, 0.0, 0.1833], ["In", 0.004, 0.75, 0.1833], ["In", 0.246, 0.5, 0.1833], ["In", 0.504, 0.25, 0.1833], ["In", 0.746, 0.0, 0.1833], ["In", 0.504, 0.75, 0.1833], ["In", 0.746, 0.5, 0.1833], ["P", 0.125, 0.125, 0.1375], ["As", 0.375, 0.375, 0.1375], ["P", 0.125, 0.625, 0.1375], ["As", 0.375, 0.875, 0.1375], ["P", 0.625, 0.125, 0.1375], ["As", 0.875, 0.375, 0.1375], ["P", 0.625, 0.625, 0.1375], ["As", 0.875, 0.875, 0.1375], ["In", 0.0113, 0.9949, 0.0918], ["In", 0.2493, 0.2426, 0.0916], ["In", 0.0028, 0.5014, 0.0915], ["In", 0.2552, 0.7416, 0.0947], ["In", 0.5137, 0.997, 0.0915], ["In", 0.7466, 0.248, 0.0934], ["In", 0.5079, 0.4983, 0.0932], ["In", 0.7476, 0.7526, 0.0897], ["P", 0.1222, 0.3667, 0.0481], ["As", 0.3854, 0.1225, 0.045], ["P", 0.1495, 0.8733, 0.0488], ["As", 0.3868, 0.6273, 0.0476], ["P", 0.6346, 0.3807, 0.0482], ["As", 0.8835, 0.13, 0.0505], ["P", 0.6504, 0.8972, 0.0453], ["As", 0.8834, 0.6299, 0.0428], ["In", 0.974, 0.2809, 0.0014], ["In", 0.2894, 0.9689, 0.0005], ["In", 0.0469, 0.7381, 0.0052], ["In", 0.2586, 0.485, 0.0102], ["In", 0.5154, 0.2573, 0.0044], ["In", 0.793, 0.0282, 0.9888], ["In", 0.5165, 0.7688, 0.01], ["In", 0.7459, 0.5062, 0.9992], ["O", 0.7018, 0.5795, 0.6123], ["O", 0.768, 0.3384, 0.6504], ["O", 0.0289, 0.5269, 0.7071], ["O", 0.9622, 0.7615, 0.8664], ["O", 0.1487, 0.5963, 0.984], ["Ti", 0.7586, 0.9683, 0.6295], ["O", 0.6531, 0.7206, 0.6858], ["O", 0.2914, 0.2486, 0.9106], ["O", 0.257, 0.6724, 0.8974], ["O", 0.7266, 0.2711, 0.91], ["O", 0.3967, 0.9564, 0.5961], ["O", 0.7951, 0.0722, 0.857], ["O", 0.9374, 0.5006, 0.5476], ["Ti", 0.0882, 0.1733, 0.5352], ["Ti", 0.0064, 0.2047, 0.7377], ["O", 0.3577, 0.2041, 0.7096], ["O", 0.0396, 0.4373, 0.6238], ["O", 0.7608, 0.1995, 0.5186], ["O", 0.824, 0.9781, 0.5783], ["Ti", 0.141, 0.6086, 0.9261], ["O", 0.1615, 0.0596, 0.8389], ["Sc", 0.8355, 0.8224, 0.5502], ["O", 0.5009, 0.1266, 0.7721], ["O", 0.9059, 0.3103, 0.7124], ["Ti", 0.7104, 0.9465, 0.885], ["Sc", 0.015, 0.3347, 0.8164], ["O", 0.5864, 0.949, 0.7261], ["O", 0.5681, 0.4862, 0.5137], ["O", 0.4189, 0.0179, 0.6804], ["Ti", 0.2809, 0.7967, 0.8657], ["Ti", 0.7951, 0.7721, 0.7993], ["Ti", 0.0266, 0.8289, 0.8219], ["O", 0.2318, 0.3903, 0.6731], ["Ti", 0.0348, 0.4049, 0.5696], ["O", 0.829, 0.4168, 0.4793], ["O", 0.8334, 0.4682, 0.8957], ["Ti", 0.7023, 0.854, 0.7208], ["O", 0.3423, 0.5663, 0.5129], ["O", 0.7794, 0.6641, 0.515], ["O", 0.8202, 0.6879, 0.921], ["O", 0.6514, 0.1304, 0.9734], ["Ti", 0.9363, 0.4442, 0.7368], ["O", 0.788, 0.9127, 0.6822], ["Ti", 0.1218, 0.4955, 0.6642], ["O", 0.5405, 0.3419, 0.6219], ["Ti", 0.6714, 0.4305, 0.6313], ["Ti", 0.2942, 0.0752, 0.6049], ["O", 0.2161, 0.0425, 0.6495], ["Sc", 0.3754, 0.3763, 0.6347], ["O", 0.6029, 0.9825, 0.6357], ["O", 0.7012, 0.3824, 0.8374], ["O", 0.8728, 0.8751, 0.4904], ["Ti", 0.6115, 0.1654, 0.9216], ["O", 0.5865, 0.5242, 0.7672], ["Sc", 0.845, 0.0537, 0.7828], ["O", 0.9734, 0.7543, 0.5649], ["O", 0.9688, 0.0781, 0.5288], ["O", 0.7524, 0.195, 0.7907], ["O", 0.1368, 0.1739, 0.7125], ["O", 0.5047, 0.2627, 0.9368], ["O", 0.9749, 0.9268, 0.9765], ["O", 0.1248, 0.1471, 0.4817], ["O", 0.3744, 0.4055, 0.5728], ["Sc", 0.6326, 0.4274, 0.8932], ["O", 0.806, 0.6289, 0.8314], ["O", 0.4628, 0.3419, 0.8144], ["O", 0.2473, 0.231, 0.7867], ["O", 0.3705, 0.1103, 0.8432], ["O", 0.7819, 0.9072, 0.7658], ["Ti", 0.8893, 0.6148, 0.8801], ["Ti", 0.4641, 0.899, 0.6417], ["Ti", 0.3316, 0.6635, 0.6409], ["O", 0.2666, 0.013, 0.7508], ["O", 0.8402, 0.369, 0.9756], ["Ti", 0.3252, 0.7054, 0.5344], ["Sc", 0.0524, 0.6449, 0.5369], ["O", 0.4565, 0.4598, 0.8985], ["O", 0.6167, 0.4933, 0.6814], ["O", 0.2315, 0.4477, 0.9302], ["Sc", 0.993, 0.0951, 0.8559], ["O", 0.6601, 0.5082, 0.9443], ["Ti", 0.4837, 0.1955, 0.8206], ["Ti", 0.1446, 0.3199, 0.9049], ["O", 0.0703, 0.3515, 0.7562], ["O", 0.8915, 0.1059, 0.7262], ["O", 0.7964, 0.9481, 0.9307], ["Ti", 0.6466, 0.6701, 0.9315], ["Ti", 0.7519, 0.2282, 0.8427], ["Sc", 0.747, 0.5006, 0.7995], ["O", 0.6364, 0.8177, 0.9105], ["O", 0.3162, 0.7056, 0.5886], ["O", 0.9073, 0.4442, 0.7942], ["O", 0.1925, 0.7509, 0.5154], ["O", 0.5165, 0.2628, 0.5301], ["O", 0.4021, 0.5693, 0.8268], ["Ti", 0.5382, 0.391, 0.5551], ["O", 0.328, 0.37, 0.4848], ["Ti", 0.0385, 0.0422, 0.9467], ["Ti", 0.8725, 0.3408, 0.9191], ["O", 0.9453, 0.7555, 0.7853], ["Ti", 0.5175, 0.0823, 0.7188], ["O", 0.3409, 0.4475, 0.7511], ["O", 0.5758, 0.017, 0.9026], ["Sc", 0.8428, 0.1429, 0.5682], ["Ti", 0.3694, 0.3707, 0.9302], ["Ti", 0.6607, 0.7143, 0.6281], ["Ti", 0.6123, 0.1472, 0.5243], ["Sc", 0.5543, 0.1607, 0.6271], ["O", 0.6503, 0.1371, 0.5803], ["Sc", 0.9299, 0.8339, 0.9227], ["O", 0.7926, 0.5172, 0.7353], ["O", 0.1972, 0.1073, 0.5653], ["O", 0.6075, 0.5935, 0.8734], ["O", 0.9884, 0.1744, 0.7943], ["O", 0.5155, 0.0167, 0.5216], ["Ti", 0.5283, 0.8776, 0.5503], ["Ti", 0.2621, 0.093, 0.7995], ["Ti", 0.4598, 0.6139, 0.8767], ["O", 0.3944, 0.7859, 0.6675], ["Ti", 0.2691, 0.4364, 0.5337], ["O", 0.7428, 0.8524, 0.8428], ["Ti", 0.6598, 0.5824, 0.7205], ["O", 0.9765, 0.2586, 0.57], ["O", 0.1326, 0.3675, 0.8553], ["O", 0.6187, 0.1401, 0.4664], ["O", 0.3852, 0.3812, 0.9861], ["O", 0.0647, 0.6063, 0.4763], ["Sc", 0.7878, 0.2027, 0.6856], ["O", 0.1794, 0.812, 0.8254], ["O", 0.1923, 0.0447, 0.9561], ["O", 0.8151, 0.1119, 0.6374], ["O", 0.3852, 0.1919, 0.618], ["O", 0.4064, 0.5364, 0.6436], ["O", 0.0606, 0.7396, 0.9415], ["O", 0.438, 0.7948, 0.5179], ["O", 0.421, 0.8811, 0.9739], ["O", 0.5382, 0.7912, 0.6047], ["O", 0.5966, 0.1922, 0.8578], ["O", 0.658, 0.6852, 0.9864], ["O", 0.9324, 0.1485, 0.9585], ["Sc", 0.77, 0.5055, 0.5274], ["O", 0.9083, 0.2637, 0.8634], ["O", 0.6139, 0.1685, 0.6891], ["O", 0.1491, 0.3278, 0.5343], ["Sc", 0.4753, 0.8619, 0.9151], ["O", 0.9654, 0.9653, 0.815], ["O", 0.4859, 0.6851, 0.9309], ["Sc", 0.2448, 0.3214, 0.7334], ["O", 0.6856, 0.4037, 0.5709], ["O", 0.0319, 0.5621, 0.8928], ["Ti", 0.2675, 0.0849, 0.7012], ["O", 0.4299, 0.7712, 0.8606], ["O", 0.7037, 0.7163, 0.7598], ["O", 0.7672, 0.8047, 0.6132], ["O", 0.0227, 0.3486, 0.9381], ["Sc", 0.2492, 0.0844, 0.8925], ["O", 0.1904, 0.6257, 0.6555], ["O", 0.6595, 0.847, 0.5351], ["O", 0.0113, 0.9696, 0.8986], ["O", 0.158, 0.5208, 0.5599], ["O", 0.0967, 0.1655, 0.9016], ["Ti", 0.4446, 0.4734, 0.7873], ["O", 0.3077, 0.9203, 0.8965]]}, "structure_after_r2scan": {"lattice_angstrom": [[12.012, 0.0, 0.0], [0.0, 12.012, 0.0], [0.0, 0.0, 32.763]], "sites_fractional": [["In", 0.9767, 0.9996, 0.4683], ["In", 0.2315, 0.2521, 0.4517], ["In", 0.9596, 0.489, 0.4486], ["In", 0.1863, 0.7158, 0.4511], ["In", 0.5127, 0.0063, 0.4533], ["In", 0.75, 0.2615, 0.4564], ["In", 0.4613, 0.4747, 0.4636], ["In", 0.7568, 0.7614, 0.4639], ["P", 0.1085, 0.3768, 0.4093], ["As", 0.3648, 0.1189, 0.4123], ["P", 0.1038, 0.8813, 0.4152], ["As", 0.363, 0.624, 0.4156], ["P", 0.6069, 0.3767, 0.4142], ["As", 0.8736, 0.1253, 0.414], ["P", 0.6227, 0.8643, 0.414], ["As", 0.8508, 0.6337, 0.4069], ["In", 0.9991, 0.2423, 0.3655], ["In", 0.2365, 0.9912, 0.3677], ["In", 0.998, 0.7481, 0.3664], ["In", 0.2424, 0.498, 0.3666], ["In", 0.5003, 0.2454, 0.3676], ["In", 0.7436, 0.998, 0.3686], ["In", 0.4982, 0.7435, 0.3676], ["In", 0.7315, 0.4923, 0.3665], ["P", 0.125, 0.125, 0.3208], ["As", 0.375, 0.375, 0.3208], ["P", 0.125, 0.625, 0.3208], ["As", 0.375, 0.875, 0.3208], ["P", 0.625, 0.125, 0.3208], ["As", 0.875, 0.375, 0.3208], ["P", 0.625, 0.625, 0.3208], ["As", 0.875, 0.875, 0.3208], ["In", 0.004, 0.0, 0.275], ["In", 0.246, 0.25, 0.275], ["In", 0.004, 0.5, 0.275], ["In", 0.246, 0.75, 0.275], ["In", 0.504, 0.0, 0.275], ["In", 0.746, 0.25, 0.275], ["In", 0.504, 0.5, 0.275], ["In", 0.746, 0.75, 0.275], ["P", 0.125, 0.375, 0.2291], ["As", 0.375, 0.125, 0.2291], ["P", 0.125, 0.875, 0.2291], ["As", 0.375, 0.625, 0.2291], ["P", 0.625, 0.375, 0.2291], ["As", 0.875, 0.125, 0.2291], ["P", 0.625, 0.875, 0.2291], ["As", 0.875, 0.625, 0.2291], ["In", 0.004, 0.25, 0.1833], ["In", 0.246, 0.0, 0.1833], ["In", 0.004, 0.75, 0.1833], ["In", 0.246, 0.5, 0.1833], ["In", 0.504, 0.25, 0.1833], ["In", 0.746, 0.0, 0.1833], ["In", 0.504, 0.75, 0.1833], ["In", 0.746, 0.5, 0.1833], ["P", 0.125, 0.125, 0.1375], ["As", 0.375, 0.375, 0.1375], ["P", 0.125, 0.625, 0.1375], ["As", 0.375, 0.875, 0.1375], ["P", 0.625, 0.125, 0.1375], ["As", 0.875, 0.375, 0.1375], ["P", 0.625, 0.625, 0.1375], ["As", 0.875, 0.875, 0.1375], ["In", 0.0127, 0.9934, 0.0911], ["In", 0.2516, 0.2401, 0.0912], ["In", 0.0043, 0.4999, 0.0912], ["In", 0.256, 0.7416, 0.0938], ["In", 0.5149, 0.9961, 0.0909], ["In", 0.7478, 0.2462, 0.0926], ["In", 0.5091, 0.4976, 0.0926], ["In", 0.7484, 0.7519, 0.0893], ["P", 0.1263, 0.366, 0.047], ["As", 0.387, 0.1208, 0.0428], ["P", 0.1507, 0.872, 0.0463], ["As", 0.391, 0.6293, 0.0463], ["P", 0.6354, 0.379, 0.0464], ["As", 0.8872, 0.1301, 0.0487], ["P", 0.6562, 0.9002, 0.0446], ["As", 0.8848, 0.6272, 0.0415], ["In", 0.9795, 0.2803, 0.9994], ["In", 0.2934, 0.966, 0.9978], ["In", 0.0521, 0.7283, 0.0042], ["In", 0.2656, 0.4841, 0.0101], ["In", 0.5158, 0.257, 0.0018], ["In", 0.8064, 0.0318, 0.9848], ["In", 0.5223, 0.7724, 0.0094], ["In", 0.7489, 0.5028, 0.9976], ["O", 0.7073, 0.568, 0.6049], ["O", 0.7766, 0.3265, 0.6459], ["O", 0.0286, 0.5315, 0.7048], ["O", 0.9704, 0.7622, 0.8643], ["O", 0.1545, 0.5904, 0.9814], ["Ti", 0.7722, 0.9556, 0.6265], ["O", 0.6689, 0.7103, 0.682], ["O", 0.3, 0.2498, 0.9061], ["O", 0.2602, 0.678, 0.8955], ["O", 0.7337, 0.2708, 0.9067], ["O", 0.4074, 0.9482, 0.5943], ["O", 0.805, 0.0712, 0.852], ["O", 0.9444, 0.4907, 0.5432], ["Ti", 0.0909, 0.1649, 0.5345], ["Ti", 0.0158, 0.2021, 0.7354], ["O", 0.3563, 0.2404, 0.6933], ["O", 0.0338, 0.4409, 0.621], ["O", 0.7638, 0.1913, 0.5176], ["O", 0.8135, 0.968, 0.5726], ["Ti", 0.1474, 0.6089, 0.924], ["O", 0.1726, 0.0655, 0.8336], ["Sc", 0.8447, 0.8117, 0.5465], ["O", 0.5208, 0.1276, 0.7668], ["O", 0.9179, 0.3054, 0.7081], ["Ti", 0.7154, 0.9432, 0.8821], ["Sc", 0.0187, 0.3354, 0.8139], ["O", 0.596, 0.925, 0.7216], ["O", 0.5694, 0.4814, 0.5154], ["O", 0.4439, 0.0349, 0.674], ["Ti", 0.2896, 0.7978, 0.8627], ["Ti", 0.8085, 0.7683, 0.7977], ["Ti", 0.0372, 0.828, 0.8201], ["O", 0.2213, 0.3993, 0.6703], ["Ti", 0.0394, 0.3979, 0.5678], ["O", 0.8235, 0.413, 0.4789], ["O", 0.841, 0.4672, 0.893], ["Ti", 0.7219, 0.8403, 0.718], ["O", 0.3481, 0.5581, 0.513], ["O", 0.7935, 0.6549, 0.5138], ["O", 0.8264, 0.6888, 0.9188], ["O", 0.6606, 0.1294, 0.9698], ["Ti", 0.9424, 0.4402, 0.7337], ["O", 0.8053, 0.8979, 0.6792], ["Ti", 0.1173, 0.5048, 0.6604], ["O", 0.5444, 0.3311, 0.6231], ["Ti", 0.6773, 0.4177, 0.6282], ["Ti", 0.3029, 0.0657, 0.6006], ["O", 0.2307, 0.0419, 0.6477], ["Sc", 0.3766, 0.3616, 0.6387], ["O", 0.6197, 0.9719, 0.6337], ["O", 0.7089, 0.382, 0.8344], ["O", 0.8774, 0.8685, 0.4874], ["Ti", 0.6189, 0.165, 0.919], ["O", 0.5925, 0.5235, 0.7638], ["Sc", 0.8538, 0.0507, 0.7814], ["O", 0.9843, 0.7521, 0.5617], ["O", 0.9725, 0.0681, 0.5286], ["O", 0.7648, 0.196, 0.7874], ["O", 0.1472, 0.1738, 0.7106], ["O", 0.5114, 0.2621, 0.9341], ["O", 0.9806, 0.9331, 0.973], ["O", 0.1195, 0.1456, 0.4799], ["O", 0.3785, 0.3963, 0.5741], ["Sc", 0.6421, 0.4266, 0.8905], ["O", 0.8175, 0.6264, 0.829], ["O", 0.473, 0.3425, 0.8096], ["O", 0.2665, 0.2365, 0.7804], ["O", 0.3828, 0.1116, 0.837], ["O", 0.7934, 0.903, 0.7629], ["Ti", 0.8968, 0.614, 0.8786], ["Ti", 0.4799, 0.8924, 0.6386], ["Ti", 0.3393, 0.6559, 0.6414], ["O", 0.3034, 0.0303, 0.7436], ["O", 0.8472, 0.3694, 0.9727], ["Ti", 0.3307, 0.6967, 0.5342], ["Sc", 0.0564, 0.6363, 0.5346], ["O", 0.467, 0.4595, 0.8952], ["O", 0.625, 0.4893, 0.6769], ["O", 0.2397, 0.4498, 0.9246], ["Sc", 0.0041, 0.0955, 0.8529], ["O", 0.6679, 0.5095, 0.9417], ["Ti", 0.4974, 0.1965, 0.8154], ["Ti", 0.153, 0.3219, 0.9012], ["O", 0.0771, 0.3518, 0.7539], ["O", 0.9032, 0.101, 0.724], ["O", 0.8042, 0.9499, 0.9265], ["Ti", 0.6541, 0.67, 0.9299], ["Ti", 0.7611, 0.2258, 0.8397], ["Sc", 0.7528, 0.5, 0.7967], ["O", 0.6429, 0.8176, 0.9071], ["O", 0.3331, 0.695, 0.5885], ["O", 0.9125, 0.4437, 0.7906], ["O", 0.1986, 0.7422, 0.5152], ["O", 0.5195, 0.2584, 0.5254], ["O", 0.409, 0.5708, 0.8238], ["Ti", 0.5382, 0.3799, 0.5549], ["O", 0.3296, 0.3653, 0.4844], ["Ti", 0.0486, 0.0453, 0.9435], ["Ti", 0.8806, 0.3395, 0.9171], ["O", 0.9581, 0.754, 0.783], ["Ti", 0.5433, 0.0637, 0.7166], ["O", 0.3463, 0.4571, 0.7476], ["O", 0.5823, 0.0169, 0.8991], ["Sc", 0.8471, 0.1344, 0.5665], ["Ti", 0.3759, 0.3722, 0.9268], ["Ti", 0.6732, 0.702, 0.6242], ["Ti", 0.6158, 0.1411, 0.5236], ["Sc", 0.5551, 0.1511, 0.6278], ["O", 0.6482, 0.1347, 0.5799], ["Sc", 0.9385, 0.8356, 0.9207], ["O", 0.7968, 0.5051, 0.7311], ["O", 0.2022, 0.0918, 0.5616], ["O", 0.6183, 0.5921, 0.8696], ["O", 0.998, 0.1738, 0.7916], ["O", 0.525, 0.0062, 0.5202], ["Ti", 0.5408, 0.8644, 0.5454], ["Ti", 0.2757, 0.0988, 0.7942], ["Ti", 0.4715, 0.6134, 0.8736], ["O", 0.4112, 0.7812, 0.665], ["Ti", 0.2749, 0.4279, 0.5345], ["O", 0.7515, 0.851, 0.8396], ["Ti", 0.6673, 0.5752, 0.7168], ["O", 0.9806, 0.251, 0.568], ["O", 0.1407, 0.365, 0.851], ["O", 0.6227, 0.1335, 0.4653], ["O", 0.3878, 0.381, 0.9827], ["O", 0.0686, 0.6038, 0.4739], ["Sc", 0.8054, 0.1927, 0.6812], ["O", 0.1907, 0.8148, 0.8214], ["O", 0.2025, 0.045, 0.9522], ["O", 0.8331, 0.0981, 0.633], ["O", 0.3898, 0.184, 0.6109], ["O", 0.4067, 0.5256, 0.6452], ["O", 0.0646, 0.7376, 0.9405], ["O", 0.4402, 0.7885, 0.5155], ["O", 0.4262, 0.8788, 0.9709], ["O", 0.5541, 0.7862, 0.6003], ["O", 0.6058, 0.1904, 0.8538], ["O", 0.6601, 0.6864, 0.9842], ["O", 0.9399, 0.1521, 0.9545], ["Sc", 0.7705, 0.4993, 0.5283], ["O", 0.9159, 0.2631, 0.8603], ["O", 0.6375, 0.1522, 0.6874], ["O", 0.1556, 0.3188, 0.5344], ["Sc", 0.4815, 0.8627, 0.9125], ["O", 0.9764, 0.964, 0.8125], ["O", 0.494, 0.6835, 0.9268], ["Sc", 0.2452, 0.3357, 0.7299], ["O", 0.6877, 0.3862, 0.5695], ["O", 0.0399, 0.5623, 0.8898], ["Ti", 0.2851, 0.1044, 0.695], ["O", 0.4381, 0.7708, 0.8576], ["O", 0.7235, 0.707, 0.7566], ["O", 0.7811, 0.7903, 0.6095], ["O", 0.031, 0.3501, 0.9343], ["Sc", 0.2583, 0.0863, 0.888], ["O", 0.1933, 0.6328, 0.6526], ["O", 0.6649, 0.8275, 0.5234], ["O", 0.0229, 0.9697, 0.8956], ["O", 0.1625, 0.5139, 0.5586], ["O", 0.1063, 0.1659, 0.8979], ["Ti", 0.4506, 0.4762, 0.7843], ["O", 0.3176, 0.9231, 0.8923]]}, "definitions": "The barrier for holes is the channel's valence edge less the insulator's, and that for electrons is the insulator's conduction edge less the channel's. By our own rule, the glass's valence edge passes over one filled level for every 20 anions, which in oxides usually puts it 0.2 to 0.7 eV under the highest, and with nitrogen can put it further. Its conduction edge passes over up to as many empty levels that are spread over fewer than ten atoms.", "run_times": ["r²SCAN and HSE06 on the channel's crystal in our DFT code (8 atoms): 118 s on 16 vCPUs (AMD EPYC).", "melt, quench and vibrations of the glass with PET-MAD, 6 runs (114 atoms): 959 to 2,454 s each on 4 vCPUs (AMD EPYC, Intel Xeon).", "r²SCAN relaxation of the glass in our DFT code, 6 runs (114 atoms): 148 to 847 s each on 16 vCPUs (AMD EPYC).", "levels of the glass in our DFT code, once with HSE06 and twice with dielectric-dependent PBE0, 6 runs (114 atoms): 301 to 576 s each on 16 vCPUs (AMD EPYC, Intel Xeon).", "melt and quench of the insulator on the channel with PET-MAD, 10 runs (251 atoms): 640 to 1,370 s each on 16 vCPUs (AMD EPYC, Intel Xeon).", "r²SCAN relaxation of the stack in our DFT code, 10 runs (251 atoms): 369 to 753 s each on 16 vCPUs (AMD EPYC, Intel Xeon)."]}